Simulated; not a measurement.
{"formula": "K3Ca(AsO4)2", "space_group": "C2/m", "property": "relaxed structure and formation energy", "method": {"name": "r²SCAN", "program": "dft", "known_error": "On oxides and halides in our tests, it missed measured formation enthalpies by 0.07 eV per atom and volumes by 1% on average. Its competing phases and elements may have used any of our builds. Put on one zero, their energies agreed within 0.13 meV per atom in nine of ten, but about one magnetic run in fifty ended in another state."}, "notes": ["A learned potential took the relaxation's first steps, and DFT finished it. No distortion of lower symmetry was looked for, except any that an order of spins or orbitals brings, so the crystal may be unstable against one.", "The hull is built from a list of measured and predicted phases of these elements, in the same method. Most of those were relaxed by a learned potential and then loosely by DFT, which in a few left the potential's cell as it was.", "A label such as K1 counts that element's sites, in the structure's order.", "The formation energy is relative to bcc K, fcc Ca, black As (not its usual form) and O₂ molecules.", "Our list of phases has no other structure of this formula, so none was compared.", "Where the moments lie on non-metals, the gap in r²SCAN can be far narrower than a hybrid functional's.", "r²SCAN can choose the wrong magnetic order, or give one to a crystal that really has none."], "caution": "Some of these results are doubtful; see the notes after them.", "values": {"formation_energy_eV_per_atom": -1.955, "energy_above_hull_meV_per_atom": 40, "cohesive_energy_eV_per_atom": 4.32, "band_gap_eV": 1.44, "gap_is_direct": false, "least_direct_gap_eV": 1.55, "density_g_per_cm3": 3.25, "volume_Å3_per_atom": 15.87, "magnetic_order": "ferromagnetic", "kind_of_order_is_decided_in_this_method": false, "net_moment_μB_per_formula_unit": 1.0, "dimensions_of_bonding": 3, "is_polar": false, "nearest_neighbours_Å": {"As–O": 1.68, "Ca–O": 2.3, "K–O": 2.59}, "neighbours": {"K1": "10 O (2 at 2.89, 4 at 2.97 and 4 at 3.15 Å)", "K2": "9 O at 2.59 to 3.00 Å [1 more O at 3.60 Å]", "Ca": "6 O (4 at 2.30 and 2 at 2.35 Å) [CaO₆ octahedron, angles 85 to 95°]", "As": "4 O (3 at 1.68 and 1 at 1.72 Å) [AsO₄ tetrahedron]", "O1": "1 As at 1.68 Å, 1 Ca at 2.35 Å and 3 K (1 at 2.89 and 2 at 2.96 Å)", "O2": "1 As at 1.72 Å and 3 K (1 at 2.59 and 2 at 3.15 Å)", "O3": "1 As at 1.68 Å, 1 Ca at 2.30 Å and 4 K at 2.88 to 3.00 Å"}, "shortest_distances_of_other_pairs_Å": {"K–As": 3.31, "K–Ca": 3.59, "K–K": 3.88}, "lowest_mixture_of_other_formulas": [{"formula": "K2CaAs2O7", "space_group": "P2_1/c", "share_of_atoms": 0.429, "formation_energy_eV_per_atom": -2.067, "structure_is_from": "the Materials Project"}, {"formula": "K3AsO4", "space_group": "Pnma", "share_of_atoms": 0.286, "formation_energy_eV_per_atom": -1.88, "structure_is_by_analogy": true}, {"formula": "KCaAsO4", "space_group": "Pnma", "share_of_atoms": 0.25, "formation_energy_eV_per_atom": -2.283, "structure_is_by_analogy": true}, {"formula": "O2", "space_group": "C2/m", "share_of_atoms": 0.036, "formation_energy_eV_per_atom": -0.028, "structure_is_from": "the Materials Project"}], "energy_above_that_mixture_meV_per_atom": 40}, "structure": {"cell": {"a": 10.177, "b": 5.876, "c": 7.486, "beta": 97.06}, "sites": [["K", "2a", 0, 0, 0], ["K", "4i", 0.3307, 0, 0.3188], ["Ca", "2c", 0, 0, 0.5], ["As", "4i", 0.346, 0, 0.7624], ["O", "4i", 0.1795, 0, 0.7293], ["O", "4i", 0.3887, 0, 0.9918], ["O", "8j", 0.094, 0.266, 0.3287]], "relaxed_in": "r²SCAN", "before_relaxation": {"source": "a calculated one, made by putting other elements into a structure from the Materials Project or the Crystallography Open Database and relaxing it with the learned potential PET-OMat", "space_group": "C2/m", "cell": {"a": 10.326, "b": 5.982, "c": 7.656, "beta": 96.48}, "sites": [["K", "2a", 0, 0, 0], ["K", "4i", 0.3311, 0, 0.314], ["Ca", "2c", 0, 0, 0.5], ["As", "4i", 0.3441, 0, 0.7583], ["O", "4i", 0.1769, 0, 0.7286], ["O", "4i", 0.3866, 0, 0.9861], ["O", "8j", 0.0956, 0.2653, 0.3325]]}}, "notes_on_the_results": {"notes": ["Another state ties with parallel spins, which are shown by convention.", "The lowest orders that were compared lie within 1 meV per magnetic atom of each other, so in this method the crystal would order only below about 10 K, if at all, unless other pairs of spins couple more strongly.", "Through its 6 O, Ca shares corners with 6 As. Through its 4 O, As shares corners with 3 Ca. That count leaves out K.", "The magnetic order is undecided, since the lowest states are too close to rank with confidence.", "The gap depends on the order: in r²SCAN and on the same k-points, another state, with opposed spins and no net moment, has a gap that is 0.06 eV wider.", "The band gap is indirect, from Γ to the zone-boundary point k = (1, 0, −0.5). Both edges of the gap belong to the minority spin. The least direct gap within one spin lies at a point near k = (0.75, 0.02, −0.16). Here k is in the reciprocal axes of the conventional cell."]}, "run_times": {"relaxation_and_ground_state": ["The learned potential PET-MAD, first guess at the structure, which DFT may not use (14 atoms): 15 s on 4 vCPUs (Intel Xeon).", "r²SCAN single point, 7 runs (14 atoms): from 7 s (48 k-points, light settings) to 21 s (48 k-points, spin-polarised, light settings) on 4 vCPUs (Intel Xeon), summing to 1.7 min.", "r²SCAN single point, 13 runs (spin-polarised): from 9 s (28 atoms, 25 k-points, light settings) to 33 s (28 atoms, 98 k-points) on 16 vCPUs, summing to 3.1 min.", "r²SCAN relaxation (14 atoms, 90 k-points, spin-polarised, 6 steps): 26 s on 16 vCPUs (Intel Xeon).", "r²SCAN single point (14 atoms, 48 k-points, spin-polarised, light settings): 22 s on 4 vCPUs (AMD EPYC).", "r²SCAN single point with band energies, 3 runs (14 atoms, 196 k-points, spin-polarised): from 21 s (bands at 17 k-points) to 37 s (bands at 91 k-points) on 16 vCPUs (Intel Xeon), summing to 89 s.", "Together these used 89 vCPU-minutes."]}}